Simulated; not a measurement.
{"title": "On amorphous HfF₄, Al(CH₃)₃ hands one CH₃ to one Hf atom, and leaves with one of the surface's halogen atoms", "sort": "barrier of a ligand exchange", "process": "A model of a step in thermal atomic layer etching. Materials and reagents are varied systematically, so this pair needn't be a known or workable etch.", "equation": "F* + Al(CH₃)₃ → CH₃* + AlF(CH₃)₂", "notation": "A star marks what is bound to the surface. Each gas is the one written molecule, though some would condense or form dimers, as those of Al and Ga do strongly.", "surface": "amorphous HfF₄. The reacting atom is one of the top Hf atoms, chosen for its low coordination. It starts with 6 F as neighbours, of which 2 F are terminal. Only paths that hand the ligand to that atom were searched.", "series": [{"series": "On fluorides and fluorinated surfaces, Al(CH₃)₃ hands one CH₃ to a metal atom, and leaves with one of the surface's halogen atoms", "what_changes": "the surface", "here": "amorphous HfF₄"}, {"series": "On surfaces of HfF₄, Al(CH₃)₃ hands one CH₃ to a metal atom, and leaves with one of the surface's halogen atoms", "what_changes": "the face or the site", "here": "amorphous HfF₄"}, {"series": "On amorphous HfF₄, a reagent hands one CH₃ to one Hf atom, and leaves with one of the surface's halogen atoms", "what_changes": "the reagent", "here": "Al(CH₃)₃"}, {"series": "On amorphous HfF₄, M(CH₃)₃ hands one CH₃ to one Hf atom, and leaves with one of the surface's halogen atoms", "what_changes": "the central atom M", "here": "Al"}, {"series": "On amorphous HfF₄, Al(CH₃)₂L hands one L to one Hf atom, and leaves with one of the surface's halogen atoms", "what_changes": "the ligand L", "here": "CH₃"}, {"series": "On amorphous HfF₄, AlL₃ hands one L to one Hf atom, and leaves with one of the surface's halogen atoms", "what_changes": "the ligand L", "here": "CH₃"}], "method": {"slab": "The slab is the lowest of 16 melts that were quenched within about 25 ps by the learned potential PET-MAD with D3(BJ). Both its sides were relaxed in r²SCAN+rVV10 before its lowest atoms were held. For this record DFT relaxed all but the 41 held atoms of the slab's 105 (Hf₂₁F₈₄), in a periodic cell of 11.80 by 11.80 Å at 90° (1.39 nm²) that is 30 Å high.", "dft": "Plane-wave PAW DFT, with a cutoff of 570 eV (around which the plane waves fade out), the Γ point alone, Gaussian smearing of 0.02 eV and a dipole correction. Each gas is one molecule in a box, at the same cutoff. Structures were converged on r²SCAN+rVV10's own forces, to 0.03 eV/Å unless a doubt says otherwise, by our optimiser, in which a learned potential only chooses the next point. Each energy is then a single point with a search for lower electronic states, magnetic ones included. The values in HSE06-D3(BJ), rev-vdW-DF2, RPBE and ωB97M-V are such single points on r²SCAN+rVV10's structures, and not those methods' own minima or saddles. RPBE has no dispersion term, so can put a state that dispersion binds, as it does a large adsorbed molecule, far too high.", "search": "Paths were searched with the potential PET-MAD (PET-MAD-S 1.6, learned from r²SCAN without spin), with D3(BJ) added. From 42 choices of reacting atoms it relaxed 224 poses with the bonds half made, tried to climb from 40 of them to saddles, and drove the bonds from 20 other starts, and found 27 paths, repeats included. The choices were of these sorts: Al goes to a terminal F of the same Hf atom; Al goes to a bridging F of the same Hf atom; Al goes to a bridging F that isn't bonded to that Hf atom; Al goes to a terminal F that isn't bonded to that Hf atom. 3 of the lowest paths were then tried in DFT. The record gives one that runs downhill from the gas if there is one, and otherwise the lowest, preferring those without side reactions. Each saddle has a negative curvature in DFT, and was followed down on both sides. A lower path, or another reaction altogether, may exist. Any barrier between the gas and the path's start wasn't searched for in DFT. Where a path's products lie above its saddle, it was ranked mostly by their energy in the potential. The potential also searched for deeper bound states, from about 30 starts in which the ligand had already passed.", "zero_point_terms": "They are harmonic, from the vibrations of 20 atoms at and around the reacting bonds, with all the others held.", "warnings": "The optimiser's points go through the program's interface for dynamics, which can warn of a trajectory's energy whenever the search jumps to an unrelated structure. A real change of electronic state at a given structure shows against its single point, and is then listed as a doubt."}, "known_errors": ["This sort missed our check against the temperatures at which chlorosilanes begin to exchange Cl for F on fluoride powders, which tests only an order. Over 14 cases, the path's highest point over the free reagent in r²SCAN+rVV10 put 16 of 22 like pairs (73%) in the measured order, where the mark was 75% and chance gives 50%. No other reagent or sort of surface was tested. Si(CH₃)₄, which doesn't react, lay above SiCl₄ on 5 of the 5 fluorides that have both values, where the mark was 5 of 6. No single step's measured barrier was found.", "A search with twice the effort and another seed led DFT to a highest saddle or a product over 0.1 eV lower in 8 of 28 repeated cases (by up to 1.19 eV), and to another sort of outcome in 3. On bare oxides alone, it found a lower one in 4 of 7. A finer k-mesh changed 14 cases' energies by 0.003 eV on average (0.4% of their mean size), and by at most 0.01.", "Molecules and crystals passed our check of the changes between like cases, against measured or tabulated enthalpies, which include the vibrations that these energies lack. r²SCAN+rVV10's mean errors, with their shares of the enthalpies' mean size, were 0.17 eV (5%) for 19 sublimations of halides, 0.10 eV (9%) for 13 gaseous dimers and adducts, 0.31 eV (33%) for 9 gas reactions that each exchange two to four F for Cl (half of it from InF₃ alone) and 0.33 eV (35%) for 4 reactions that form gaseous acetylacetonates. In the first two groups its values mostly lie above the enthalpies. On r²SCAN+rVV10's structures the four shares were 4, 8, 50 and 52% in HSE06-D3(BJ); 11, 10, 39 and 46% in rev-vdW-DF2; 43, 42, 41 and 53% in RPBE; 4, 5, 35 and 24% in ωB97M-V.", "Energies are electronic ones, extrapolated to no smearing, with no zero-point, thermal or entropy terms and no spin–orbit coupling. They hold for this slab and coverage, and the slab's size wasn't varied for this case."], "doubts": ["An amorphous surface has many unlike sites, and this is one site of one small model."], "reacting_bonds": {"site_and_mechanism": "Al goes to a terminal F of the same Hf atom", "bonds_to_form": ["C115–Hf101", "Al106–F58"], "bonds_to_break": ["Al106–C115"], "bonds_free_to_break_or_stay": ["F58–Hf101"]}, "outcome": "One saddle was found on the path. This path's largest rise is from the path's end to the products apart. Off this path, a larger rise is the leaving molecule's desorption (with any later settling of the surface), after the exchange, from the most strongly bound state that a separate search found.", "values": [{"quantity": "barrier", "definition": "The energy of the saddle less that of the path's start.", "eV": {"r²SCAN+rVV10": 0.04, "HSE06-D3(BJ)": 0.04, "rev-vdW-DF2": 0.03, "RPBE": 0.06, "ωB97M-V": -0.01}, "agreement": "The slab's 4 methods with dispersion lie on both sides of zero, and span 0.05 eV.", "zero_point_term_to_add_eV": {"r²SCAN+rVV10": -0.02}}, {"quantity": "saddle's energy from the gas", "definition": "The energy of the saddle less that of the reactants apart. It's negative where the saddle lies below the gas's level.", "eV": {"r²SCAN+rVV10": -1.45, "HSE06-D3(BJ)": -1.41, "rev-vdW-DF2": -1.16, "RPBE": -0.26, "ωB97M-V": -1.44}, "agreement": "The slab's 4 methods with dispersion agree on the sign, and span 0.29 eV, or 20% of r²SCAN+rVV10's value. RPBE, without dispersion, has the same sign as r²SCAN+rVV10.", "zero_point_term_to_add_eV": {"r²SCAN+rVV10": 0.09}}, {"quantity": "reverse barrier", "definition": "The energy of the saddle less that of the path's end.", "eV": {"r²SCAN+rVV10": 0.18, "HSE06-D3(BJ)": 0.2, "rev-vdW-DF2": 0.18, "RPBE": 0.24, "ωB97M-V": 0.18}, "agreement": "The slab's 4 methods with dispersion span 0.02 eV, or 11% of r²SCAN+rVV10's value.", "zero_point_term_to_add_eV": {"r²SCAN+rVV10": 0.01}}, {"quantity": "largest rise", "definition": "Each method's own largest rise from one state to a later one, between the reactants and the products, among the path's states that it calculated. In r²SCAN+rVV10 it's from the path's end to the products apart.", "eV": {"r²SCAN+rVV10": 1.85, "HSE06-D3(BJ)": 1.76, "rev-vdW-DF2": 1.49, "RPBE": 0.64, "ωB97M-V": 1.81}, "agreement": "The slab's 4 methods with dispersion span 0.36 eV, or 19% of r²SCAN+rVV10's value.", "zero_point_term_to_add_eV": {"r²SCAN+rVV10": -0.09}}, {"quantity": "adsorption energy", "definition": "The energy of the path's start less that of the reactants apart. It's negative where the gas binds. That state is a chemically bound adduct, with Al106–F58 formed. Only places near the reacting sites were searched.", "eV": {"r²SCAN+rVV10": -1.49, "HSE06-D3(BJ)": -1.44, "rev-vdW-DF2": -1.19, "RPBE": -0.32, "ωB97M-V": -1.44}, "agreement": "The slab's 4 methods with dispersion agree on the sign, and span 0.30 eV, or 20% of r²SCAN+rVV10's value. RPBE, without dispersion, has the same sign as r²SCAN+rVV10.", "zero_point_term_to_add_eV": {"r²SCAN+rVV10": 0.11}}, {"quantity": "reaction energy", "definition": "The energy of the products apart less that of the reactants apart. It's negative where the step releases energy. The surface after was relaxed from this path's end, and may not be in its lowest form.", "eV": {"r²SCAN+rVV10": 0.22, "HSE06-D3(BJ)": 0.15, "rev-vdW-DF2": 0.16, "RPBE": 0.15, "ωB97M-V": 0.19}, "agreement": "The slab's 4 methods with dispersion agree on the sign, and span 0.07 eV, or 32% of r²SCAN+rVV10's value. RPBE, without dispersion, has the same sign as r²SCAN+rVV10.", "zero_point_term_to_add_eV": {"r²SCAN+rVV10": -0.01}}, {"quantity": "reaction energy before anything leaves", "definition": "The energy of the path's end less that of the reactants apart.", "eV": {"r²SCAN+rVV10": -1.63, "HSE06-D3(BJ)": -1.61, "rev-vdW-DF2": -1.34, "RPBE": -0.5, "ωB97M-V": -1.62}, "agreement": "The slab's 4 methods with dispersion agree on the sign, and span 0.29 eV, or 18% of r²SCAN+rVV10's value. RPBE, without dispersion, has the same sign as r²SCAN+rVV10.", "zero_point_term_to_add_eV": {"r²SCAN+rVV10": 0.08}}, {"quantity": "desorption energy of what leaves", "definition": "The energy of the products apart less that of the path's end. It includes the surface's relaxation afterwards, and no barrier to it was searched for.", "eV": {"r²SCAN+rVV10": 1.85, "HSE06-D3(BJ)": 1.76, "rev-vdW-DF2": 1.49, "RPBE": 0.64, "ωB97M-V": 1.81}, "agreement": "The slab's 4 methods with dispersion agree on the sign, and span 0.36 eV, or 19% of r²SCAN+rVV10's value. RPBE, without dispersion, has the same sign as r²SCAN+rVV10.", "zero_point_term_to_add_eV": {"r²SCAN+rVV10": -0.09}}, {"quantity": "energy of the deepest bound state that a separate search found", "definition": "From the reactants apart. The potential proposed it, and DFT relaxed it. The way into it wasn't calculated. In it the exchange is done, and the molecule that is to leave is still adsorbed. It has the bonds F37–Al106 1.83, F58–Hf90 2.12, F58–Al106 1.79, Hf101–C115 2.17, Al106–C107 1.97 and Al106–C111 1.93 Å.", "eV": {"r²SCAN+rVV10": -1.75, "HSE06-D3(BJ)": -1.64, "rev-vdW-DF2": -1.4, "RPBE": -0.38, "ωB97M-V": -1.77}, "agreement": "The slab's 4 methods with dispersion agree on the sign, and span 0.37 eV, or 21% of r²SCAN+rVV10's value. RPBE, without dispersion, has the same sign as r²SCAN+rVV10."}, {"quantity": "rise from that state", "definition": "The energy of the leaving gas and the surface after the step, less that state's. It is the leaving molecule's desorption (with any later settling of the surface), after the exchange, from the most strongly bound state that a separate search found. It matters only if the molecule reaches that state. The other values count from the path's own states.", "eV": {"r²SCAN+rVV10": 1.97, "HSE06-D3(BJ)": 1.79, "rev-vdW-DF2": 1.56, "RPBE": 0.53, "ωB97M-V": 1.96}, "agreement": "The slab's 4 methods with dispersion span 0.41 eV, or 21% of r²SCAN+rVV10's value."}], "rate_constants": {"about": "log₁₀ of rates in s⁻¹ over one saddle at one site, by harmonic transition-state theory. Each takes its method's energies, and r²SCAN+rVV10's quantum vibrations of the atoms that the zero-point terms cover, with those under 50 cm⁻¹ raised to that. The spread is that of the methods with dispersion. It isn't the whole error, since tunnelling, other paths, anharmonic motion and the other atoms' entropy are left out. None is given where a barrier is too low for the theory, or from a molecule that the method binds by under 3kT. They haven't been checked against measurements, and aren't rates of growth or etching.", "tables": [{"of": "Backwards from the path's end over the saddle. The molecule can desorb instead, so this doesn't rank gases by how readily they react.", "rates": [{"celsius": 150, "log10_per_second": {"r²SCAN+rVV10": 9.6, "HSE06-D3(BJ)": 9.4, "rev-vdW-DF2": 9.7, "RPBE": 9.0, "ωB97M-V": 9.7}, "spread_in_decades": 0.3}, {"celsius": 250, "log10_per_second": {"r²SCAN+rVV10": 10.1, "HSE06-D3(BJ)": 9.9, "rev-vdW-DF2": 10.1, "RPBE": 9.6, "ωB97M-V": 10.2}, "spread_in_decades": 0.3}, {"celsius": 350, "log10_per_second": {"r²SCAN+rVV10": 10.4, "HSE06-D3(BJ)": 10.2, "rev-vdW-DF2": 10.4, "RPBE": 9.9, "ωB97M-V": 10.4}, "spread_in_decades": 0.2}]}]}, "notes": ["In the potential, 2 of the 27 paths that were found reached the product with no saddle.", "The potential also found a route to the products apart with no saddle, whose top it puts at -0.1 eV, so the gas may be able to leave without crossing this one.", "The bond Al106–F58 is already made at the path's start, so the reagent is chemically bound there, and any barrier to that bond's forming is unknown."], "states": {"about": "All of these are r²SCAN+rVV10's, unless a key names another method. An atom's number is its place in the cell, and a bonded neighbour is any atom within about 1.3 times the sum of the covalent radii, which at a saddle can be a mere contact. Energies count from the surface before the step, with any arriving gas far away. An imaginary wavenumber is from DFT's curvature along a direction that the optimiser's model gave, so its size is a lower limit. Stiff vibrations are the harmonic ones above 1300 cm⁻¹, of the atoms around the reacting bonds alone. A slab's gap and edges are those of the whole thin slab at its k-points, surface states and underside included, so they aren't the material's own. Where a molecule has no bound empty level, its LUMO is a state of its box. The dipole is the whole cell's, and is positive where its positive end is on top.", "in_order": [{"state": "the surface before the step", "is": "a minimum", "lengths_Å": {"F58–Hf101": 1.88}, "bonded_neighbours_Å": {"F58": "Hf101 1.88", "Hf101": "F58 1.88, F29 1.88, F81 2.06, F43 2.08, F40 2.08, F64 2.14"}, "bader_charges_e": {"F58": -0.68, "Hf101": 2.89}, "gap_eV": {"r²SCAN+rVV10": 6.51, "HSE06-D3(BJ)": 8.09}, "band_edges_from_the_vacuum_eV": {"r²SCAN+rVV10": {"highest_filled": -10.42, "lowest_empty": -3.9}, "HSE06-D3(BJ)": {"highest_filled": -11.54, "lowest_empty": -3.45}}, "dipole_e_Å": 0.31}, {"state": "the arriving gas", "is": "a molecule of AlC₃H₉", "lengths_Å": {"Al106–C115": 1.95}, "bonded_neighbours_Å": {"Al106": "C107 1.95, C111 1.95, C115 1.95", "C115": "H118 1.09, H116 1.09, H117 1.10, Al106 1.95"}, "bader_charges_e": {"Al106": 2.35, "C115": -0.75}, "homo_lumo_gap_eV": {"r²SCAN+rVV10": 5.76, "HSE06-D3(BJ)": 6.42}}, {"state": "the path's start", "is": "a minimum", "energy_eV": -1.49, "lengths_Å": {"C115–Hf101": 2.36, "Al106–F58": 1.83, "Al106–C115": 2.17, "F58–Hf101": 2.07}, "bonded_neighbours_Å": {"F58": "Al106 1.83, Hf101 2.07", "Hf101": "F29 1.88, F58 2.07, F43 2.10, F81 2.12, F64 2.14, F40 2.14, C115 2.36", "Al106": "F58 1.83, C111 1.94, C107 1.94, C115 2.17", "C115": "H118 1.10, H116 1.10, H117 1.10, Al106 2.17, Hf101 2.36"}, "bader_charges_e": {"F58": -0.83, "Hf101": 2.84, "Al106": 2.42, "C115": -0.76, "sum over the atoms from the gas": 0.26}, "gap_eV": {"r²SCAN+rVV10": 3.4, "HSE06-D3(BJ)": 4.51}, "dipole_e_Å": 0.58, "other_bonds_since_the_reactants": "F31–Hf95 parted"}, {"state": "the saddle", "is": "a saddle", "energy_eV": -1.45, "lengths_Å": {"C115–Hf101": 2.29, "Al106–F58": 1.81, "Al106–C115": 2.4, "F58–Hf101": 2.09}, "angles_deg": {"Al106–C115–Hf101": 85, "F58–Hf101–C115": 79, "C115–Al106–F58": 82, "Hf101–F58–Al106": 108}, "imaginary_wavenumber_per_cm": 103, "bonded_neighbours_Å": {"F58": "Al106 1.81, Hf101 2.09", "Hf101": "F29 1.88, F58 2.09, F43 2.13, F81 2.14, F64 2.15, F40 2.16, C115 2.29", "Al106": "F58 1.81, F46 2.37, C111 1.94, C107 1.94, C115 2.40", "C115": "H117 1.10, H118 1.10, H116 1.10, Hf101 2.29, Al106 2.40"}, "bader_charges_e": {"F58": -0.84, "Hf101": 2.82, "Al106": 2.43, "C115": -0.67}, "gap_eV": {"r²SCAN+rVV10": 3.53, "HSE06-D3(BJ)": 4.64}, "dipole_e_Å": 0.57, "other_bonds_since_the_reactants": "F46–Al106 formed, and F31–Hf95 parted"}, {"state": "the path's end", "is": "a minimum", "energy_eV": -1.63, "lengths_Å": {"C115–Hf101": 2.22, "Al106–F58": 1.81, "Al106–C115": 3.16, "F58–Hf101": 2.1}, "bonded_neighbours_Å": {"F58": "Al106 1.81, Hf101 2.10", "Hf101": "F29 1.88, F58 2.10, F40 2.16, F43 2.16, F64 2.17, F81 2.22, C115 2.22", "Al106": "F58 1.81, F46 1.88, C111 1.94, C107 1.94", "C115": "H118 1.09, H117 1.10, H116 1.10, Hf101 2.22"}, "bader_charges_e": {"F58": -0.84, "Hf101": 2.77, "Al106": 2.46, "C115": -0.5}, "gap_eV": {"r²SCAN+rVV10": 3.41, "HSE06-D3(BJ)": 4.51}, "dipole_e_Å": 0.48, "other_bonds_since_the_reactants": "F46–Al106 formed, and F31–Hf95 parted"}, {"state": "the surface after the step", "is": "a minimum", "lengths_Å": {"C115–Hf101": 2.17}, "stiff_vibrations_per_cm": [1398, 1405, 2991, 3056, 3090], "bonded_neighbours_Å": {"Hf101": "F29 1.88, F81 2.06, F40 2.08, F43 2.12, F64 2.20, C115 2.17", "C115": "H116 1.09, H118 1.10, H117 1.10, Hf101 2.17"}, "bader_charges_e": {"Hf101": 2.75, "C115": -0.58}, "gap_eV": {"r²SCAN+rVV10": 3.83, "HSE06-D3(BJ)": 4.97}, "band_edges_from_the_vacuum_eV": {"r²SCAN+rVV10": {"highest_filled": -7.65, "lowest_empty": -3.82}, "HSE06-D3(BJ)": {"highest_filled": -8.33, "lowest_empty": -3.36}}, "dipole_e_Å": 0.35, "other_bonds_since_the_reactants": "F31–Hf95 parted"}, {"state": "the leaving gas", "is": "a molecule of AlC₂H₆F", "lengths_Å": {"Al106–F58": 1.66}, "bonded_neighbours_Å": {"F58": "Al106 1.66", "Al106": "F58 1.66, C107 1.94, C111 1.94"}, "bader_charges_e": {"F58": -0.89, "Al106": 2.41}, "homo_lumo_gap_eV": {"r²SCAN+rVV10": 6.15, "HSE06-D3(BJ)": 6.69}}]}, "structures": {"about": "Positions in Å of the reacting groups and the atoms that hold them, with the vacuum along +z. The minima and saddles are r²SCAN+rVV10's. The slab is periodic in its plane, so two bonded atoms may be printed a cell apart.", "the path's start": "F29 11.51 6.13 16.19; F40 10.15 8.56 15.56; F43 10.82 7.24 13.67; F46 7.16 2.37 16.60; F58 8.59 4.86 15.73; F64 8.33 6.92 13.94; F81 10.51 4.83 14.14; Hf101 9.86 6.45 15.36; Al106 8.20 5.02 17.51; C107 9.57 4.00 18.43; H108 9.30 2.95 18.50; H109 10.55 4.05 17.94; H110 9.72 4.36 19.45; C111 6.32 5.17 17.97; H112 6.21 5.07 19.06; H113 5.89 6.14 17.70; H114 5.70 4.40 17.52; C115 8.89 7.08 17.41; H116 8.23 7.87 17.02; H117 8.45 6.89 18.40; H118 9.84 7.55 17.69", "the saddle": "F29 11.50 6.10 16.17; F40 10.14 8.54 15.59; F43 10.82 7.24 13.67; F46 7.26 2.60 16.48; F58 8.50 4.82 15.58; F64 8.32 6.94 13.93; F81 10.52 4.81 14.14; Hf101 9.83 6.42 15.37; Al106 8.09 4.65 17.33; C107 9.59 3.74 18.18; H108 9.37 2.69 18.37; H109 10.50 3.77 17.57; H110 9.84 4.20 19.14; C111 6.32 5.04 18.00; H112 6.36 5.09 19.09; H113 5.93 6.01 17.66; H114 5.57 4.29 17.75; C115 8.87 6.92 17.37; H116 8.13 7.69 17.10; H117 8.46 6.50 18.30; H118 9.75 7.45 17.74", "the path's end": "F29 11.55 6.11 16.15; F40 10.17 8.60 15.56; F43 10.83 7.26 13.68; F46 7.28 2.59 16.43; F58 8.59 4.83 15.81; F64 8.32 6.89 13.95; F81 10.50 4.79 14.14; Hf101 9.85 6.47 15.44; Al106 8.03 4.05 17.34; C107 9.63 3.27 18.12; H108 9.39 2.55 18.91; H109 10.22 2.74 17.37; H110 10.29 4.02 18.57; C111 6.48 4.87 18.17; H112 6.69 5.18 19.19; H113 6.13 5.75 17.63; H114 5.64 4.17 18.22; C115 8.99 7.07 17.39; H116 7.99 7.51 17.26; H117 8.89 6.30 18.16; H118 9.62 7.85 17.83", "the deeper bound state": "F29 11.55 6.17 16.38; F37 14.49 7.09 16.18; F40 10.21 8.49 15.66; F43 10.58 7.27 13.39; F58 12.77 9.36 16.66; F64 8.24 6.83 13.97; F81 10.48 4.79 14.25; Hf90 11.50 10.05 15.11; Hf101 10.04 6.50 15.29; Al106 14.05 8.37 17.41; C107 15.57 9.62 17.36; H108 15.41 10.22 16.45; H109 15.60 10.36 18.17; H110 16.54 9.11 17.37; C111 13.36 7.44 18.96; H112 13.61 6.38 18.93; H113 13.74 7.84 19.90; H114 12.27 7.51 19.00; C115 8.45 5.94 16.65; H116 7.74 6.77 16.78; H117 7.86 5.08 16.32; H118 8.87 5.70 17.64"}, "run_times": ["search for a molecule's low forms with the learned potential OrbMol-v2, 2 runs (10 to 13 atoms): 18 s each on 8 vCPUs (AMD EPYC).", "search for the step's paths with the learned potential PET-MAD and D3(BJ) (118 atoms): 4,476 s on 16 vCPUs (Intel Xeon).", "r²SCAN+rVV10 relaxation, with the learned potential PET-MAD choosing the steps, 12 runs (105 to 118 atoms): 81 to 369 s each on 16 vCPUs (AMD EPYC, Intel Xeon).", "r²SCAN+rVV10 single point, with a search for lower electronic states, 15 runs (105 to 118 atoms): 117 to 814 s each on 16 vCPUs (AMD EPYC, Intel Xeon).", "r²SCAN+rVV10 relaxation of a molecule in the DFT code, with the learned potential PET-MAD choosing the steps, 3 runs (10 to 13 atoms): 21 to 55 s each on 8 vCPUs (AMD EPYC, Intel Xeon).", "r²SCAN+rVV10 single point of a molecule in the DFT code, with a search for lower electronic states, 5 runs (10 to 13 atoms): 26 to 96 s each on 8 vCPUs (AMD EPYC, Intel Xeon).", "r²SCAN+rVV10 search for saddles and their ends in the DFT code, with the learned potential PET-MAD choosing the steps (118 atoms): 3,677 s on 16 vCPUs (Intel Xeon).", "rev-vdW-DF2 single point of a molecule in the DFT code, with a search for lower electronic states, 4 runs (10 to 13 atoms): 19 to 53 s each on 8 vCPUs (AMD EPYC, Intel Xeon).", "RPBE single point of a molecule in the DFT code, with a search for lower electronic states, 4 runs (10 to 13 atoms): 11 to 27 s each on 8 vCPUs (AMD EPYC, Intel Xeon).", "HSE06-D3(BJ) single point of a molecule in the DFT code, with a search for lower electronic states, 4 runs (10 to 13 atoms): 29 to 56 s each on 8 vCPUs (AMD EPYC, Intel Xeon).", "ωB97M-V single point of a molecule in the DFT code, with a search for lower electronic states, 2 runs (10 to 13 atoms): 118 to 162 s each on 8 vCPUs (AMD EPYC, Intel Xeon).", "rev-vdW-DF2 single point, with a search for lower electronic states, 3 runs (105 to 118 atoms): 50 to 124 s each on 16 vCPUs (AMD EPYC, Intel Xeon).", "RPBE single point, with a search for lower electronic states, 3 runs (105 to 118 atoms): 32 to 109 s each on 16 vCPUs (AMD EPYC, Intel Xeon).", "HSE06-D3(BJ) single point, with a search for lower electronic states (105 atoms): 20 s on one H200.", "ωB97M-V single point, with a search for lower electronic states (105 atoms): 47 s on one H200.", "rev-vdW-DF2 single points on 4 structures in the DFT code, with a search for lower electronic states (118 atoms): 276 s on 16 vCPUs (AMD EPYC).", "RPBE single points on 4 structures in the DFT code, with a search for lower electronic states (118 atoms): 729 s on 16 vCPUs (Intel Xeon).", "HSE06-D3(BJ) single points on 4 structures in the DFT code, with a search for lower electronic states (118 atoms): 2,928 s on 16 vCPUs (Intel Xeon).", "ωB97M-V single points on 4 structures in the DFT code, with a search for lower electronic states (118 atoms): 15,039 s on 16 vCPUs (Intel Xeon).", "r²SCAN+rVV10 force constants by finite differences in the DFT code, 5 runs (105 to 118 atoms): 755 to 1,514 s each on 16 vCPUs (AMD EPYC, Intel Xeon).", "r²SCAN+rVV10 force constants by finite differences in the DFT code, 2 runs (10 to 13 atoms): 507 to 648 s each on 8 vCPUs (AMD EPYC, Intel Xeon).", "search for bound states with the learned potential PET-MAD and D3(BJ) (118 atoms): 320 s on 16 vCPUs (Intel Xeon).", "HSE06-D3(BJ) single point, with a search for lower electronic states (118 atoms): 22 s on one H100.", "ωB97M-V single point, with a search for lower electronic states (118 atoms): 56 s on one H100.", "search for low forms with the learned potential PET-MAD and D3(BJ) (108 atoms): 823 s on 16 vCPUs (AMD EPYC).", "HSE06-D3(BJ) single point, with a search for lower electronic states (108 atoms): 1,756 s on 16 vCPUs (Intel Xeon).", "ωB97M-V single point, with a search for lower electronic states (108 atoms): 4,780 s on 16 vCPUs (AMD EPYC 9755).", "r²SCAN+rVV10 relaxation of a molecule in the DFT code, with the learned potential OrbMol-v2 choosing the steps, 2 runs (10 to 13 atoms): 20 to 28 s each on 16 vCPUs (AMD EPYC).", "a run of the DFT code that needed more memory, 2 runs (10 to 13 atoms): 31 to 49 s each on 8 vCPUs (AMD EPYC).", "ωB97M-V single point of a molecule in the DFT code, with a search for lower electronic states, 2 runs (10 to 13 atoms): 19 s each on one H200."]}